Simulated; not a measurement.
{"formula": "LaPd3S4", "space_group": "Pm-3n", "property": "electric field gradients and quadrupole couplings", "method": {"name": "r²SCAN", "program": "dft", "known_error": "In our tests on 74 crystals, 83 quadrupole couplings of various elements lay typically 10% from the measured ones, and within 25% four times in five, though small ones can be far off."}, "notes": ["The gradients are for atoms at rest. Vzz is the tensor's principal value of largest size. A coupling is the size of eQVzz/h, for the isotope's tabulated quadrupole moment Q (Stone, IAEA, INDC(NDS)-0833, 2021)."], "structure": {"cell": {"a": 6.767}, "sites": [["La", "2a", 0, 0, 0], ["Pd", "6c", 0.25, 0, 0.5], ["S", "8e", 0.25, 0.25, 0.25]], "relaxed_in": "r²SCAN", "starting_structure": "a calculated one from the Materials Project"}, "values": {"sites": {"La": {"Vzz_1e21_V_per_m2": 0.0}, "Pd": {"Vzz_1e21_V_per_m2": null}, "S": {"Vzz_1e21_V_per_m2": -13.4, "asymmetry": 0.0, "Vzz_axis": "along ⟨111⟩", "isotope": "33S", "quadrupole_coupling_size_MHz": 22.4, "highest_NQR_line_MHz": 11.2}}}, "ground_state": {"method": "r²SCAN", "program": "dft", "energy_above_hull_meV_per_atom": 0, "magnetic_order": "none"}, "notes_on_the_results": {"notes": ["In 10²¹ V/m², Vzz comes out as −2.02 (asymmetry 0.00) at Pd. That isn't given as a value, since it's what is left of large parts that cancel, on which our codes have disagreed.", "Among the atoms of S, Vzz lies along 4 different directions.", "By Löwdin's projections, S's p orbital along the axis of Vzz holds 1.66 electrons, and the two across it 1.45 each on average. These counts move charge from anions to cations, so they compare only between sites with like neighbours, and to about 0.03 electron. In our tests such counts followed large changes of a gradient, but not always those of about 10%."]}, "run_times": {"this_property": ["r²SCAN single point with electric field gradients (16 atoms, 686 k-points): 8 s on 16 vCPUs (AMD EPYC).", "r²SCAN single point with electric field gradients (16 atoms, 500 k-points): 12 s on 4 vCPUs (AMD EPYC).", "r²SCAN single point (16 atoms, 500 k-points): 16 s on 4 vCPUs (AMD EPYC).", "Together these used 4.0 vCPU-minutes."]}}